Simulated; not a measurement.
{"film": "amorphous Ga–Zn oxide (Ga:Zn = 1:2)", "defect": "one H in an oxygen vacancy", "method": "Plane-wave PAW DFT in VASP 6.6.1, with the potentials In_d, Ga_d_GW, Zn, O and H, at 450 eV, in a periodic amorphous cell of about 72 metal atoms, made self-consistent at the one k-point (¼, ¼, ¼). Each run begins with a rough one in PBEsol, which in a charged cell gives a BRMIX warning, as it starts from neutral atoms. Every run is a single point at a structure that r²SCAN relaxed in our DFT code, in a cell that a learned potential had quenched. A defect's structure is a minimum from a search about one site. It needn't be the lowest there, nor its charge the stable one. The cell has one defect for about 100 O, and a uniform background cancels any charge. Its O are matched to the perfect film's by the least movement, which also names any vacant site, and a distance from the defect is from the nearest of that site and its H. r²SCAN and LAK are meta-GGAs, and HSE06 is a screened hybrid. A quadrupole coupling, as NMR sees it, is C_Q = eQV_zz/h, where V_zz is the largest principal value in size of the electric field gradient at the nucleus, with the atoms at rest and no spin. η is that tensor's asymmetry, from 0 to 1, and near 1 the sign of C_Q means little. Q is 2.85783 for ²H, −25.58 for ¹⁷O, 772 for ¹¹⁵In, 107 for ⁷¹Ga and 122 for ⁶⁷Zn, in mb (Pyykkö, Mol. Phys. 116, 1328, 2018), the last good to 8%. The cores are frozen, so their polarisation is left out. The atoms described are any H, any hydroxyl's O, the nearest metal to any H on metal and, where electrons are trapped, the nearby metal or pair of metals whose spheres gain most s electrons in r²SCAN. Beside an H, those must also match the metals that hold the electrons in our DFT code. If that leaves no O or no metal, the most changed one is added, which is that within 4 Å whose 1s level the defect moves most, up or down. In, Ga and Zn count as bonded to O within 2.65, 2.35 and 2.5 Å, and to H within 2.45, 2.2 and 2.25, and H to O within 1.3.", "film's_making": "The film is modelled by 7 cubic, periodic and stoichiometric cells of 156 atoms, with no surface and no hydrogen of their own. A learned potential cooled each from a melt, at 30 K/ps from 1,900 to 700 K, at no pressure. Most compositions were cooled more slowly, but those like this one then tend to crystallise. 1 more of this film's cells was dropped for beginning to crystallise. r²SCAN relaxed the cells to zero pressure, though a cube keeps a shear stress of about 1 GPa, and aged them: it put a vacancy (neutral, and +2) or a proton at each O, or a hydride beside each metal atom, relaxed, undid that and relaxed again, and kept any form that was over 0.04 eV lower with no O–O or metal–metal bond. A wider search can still find lower ones. A sputtered or ALD film isn't made so, and its structure may differ.", "known_errors": "Against PySCF's r²SCAN with all electrons in 11 small molecules, the gradients at In, Ga and Zn were on average 10 to 12% too small with the usual potentials, and 2 to 4% with semicore ones, which free the next s and p shells. With either they were about 4% too small at O, and 3% too large at H. In four cells of amorphous InGaZnO₄, semicore potentials raised In's by 10%, Ga's by 9% and Zn's by 4%. No value here is corrected for that. In five defects' cells with the usual potentials, a cutoff of 600 eV or four k-points moved an element's in r²SCAN by under 1% on average. No larger cell was tried, and no second code has repeated a film.", "lab_check": "Against seven measured couplings of Zn, Ga and O in crystalline oxides and hydroxides, r²SCAN's median miss was 20%, which misses our bar of 15%, LAK's 20% and HSE06's 18%. r²SCAN's were 20 to 26% too small at three Ga, 43% at the one Zn, and up to 17% too large at three O. With semicore potentials, which we tried afterwards, its median miss was 18%. We found none at In or H, or in a film.", "series": "Quadrupole couplings: single H atoms in oxygen vacancies in amorphous Ga–Zn oxide (Ga:Zn = 1:2)", "cell": {"name": "cell 3, site 96", "atoms_with_no_defect": "Ga24 Zn48 O84", "side_Å": 12.61, "film's_density_g/cm³": 5.14}, "charge": "−1", "hydrogen_is": "H on metal", "metals_about_the_vacant_site_in_the_perfect_film": "GaZn3", "atoms_within_4_Å_of_the_defect_or_described_below,_by_their_numbers_in_this_cell,_xyz_in_Å": "the vacant site: -1.13 0.42 0.34; H 155: 0.00 0.00 0.00; Ga 8: -0.72 -0.29 -1.38; Zn 37: -1.74 -0.41 1.65; Zn 56: -1.22 2.13 1.21; Zn 35: -3.03 0.87 0.00; Zn 27: 1.82 -0.77 -1.39; O 78: -2.46 0.14 -1.73; O 136: 0.08 -2.01 -1.62; O 89: 0.50 0.41 -2.54; Zn 33: 0.41 -2.73 0.22; O 126: -1.37 -2.30 0.98; O 120: 2.23 -1.85 0.34; O 132: 2.64 1.02 -0.95; O 122: -2.78 2.91 0.24; Zn 46: 2.12 2.06 0.60; O 81: 0.44 3.10 0.63; O 115: -0.98 -0.45 3.42; O 97: -3.91 -1.22 1.30; O 151: 2.54 1.03 2.18; Zn 64: 1.68 2.00 -2.53; Zn 42: 3.22 -0.70 1.69; O 105: -0.80 2.96 3.03; Zn 55: -3.20 -2.68 -0.01; Zn 60: -0.40 1.19 4.04; O 140: -4.97 1.03 0.12", "about_this_form": ["A wider search in r²SCAN has since found a lower form at this site and charge.", "In r²SCAN this form's highest filled level lies over the conduction edge or within 0.3 eV of it, so in a larger cell the band may take its electrons.", "Its H is bonded as at charge +1, and metals nearby trap the two further electrons. Except in Ga-rich films with no In, such forms nearly always lie over their site's form at +1 in HSE06, even with the Fermi level at the conduction edge."], "nuclei": [{"nucleus": "²H of atom 155", "is": "an H on metal", "neighbours_(and_how_many_O_each_metal_has)": "Ga at 1.58 Å (3 O); nearest O at 2.58 and 2.62 Å", "C_Q_MHz": {"r²SCAN": 0.066, "LAK": 0.068, "HSE06": 0.067}, "η": {"r²SCAN": 0.05, "LAK": 0.05, "HSE06": 0.05}}, {"nucleus": "¹⁷O of atom 136", "is": "the most changed O within 4 Å", "neighbours_(and_how_many_O_each_metal_has)": "Zn at 1.87 Å (4 O), Ga at 1.91 Å (3 O), Zn at 2.00 Å (4 O), Zn at 2.14 Å (5 O)", "from_the_defect_Å": 2.58, "in_the_perfect_film": "Ga at 1.91 Å (4 O), Zn at 1.92 Å (4 O), Zn at 2.03 Å (4 O), Zn at 2.09 Å (5 O)", "moved_from_there_Å": 0.2, "in_the_perfect_film_in_r²SCAN": {"C_Q_MHz": -3.86, "η": 0.77}, "C_Q_MHz": {"r²SCAN": -3.19, "LAK": -3.09, "HSE06": -3.26}, "η": {"r²SCAN": 0.81, "LAK": 0.81, "HSE06": 0.78}}, {"nucleus": "⁷¹Ga of atom 8", "is": "the nearest metal to an H on metal", "neighbours": "O at 1.82, 1.82 and 1.91 Å; H at 1.58 Å; nearest metal Zn at 2.59 Å", "from_the_defect_Å": 1.58, "in_the_perfect_film": "O at 1.81, 1.83, 1.88 and 1.91 Å; nearest metal Zn at 2.73 Å", "moved_from_there_Å": 0.26, "in_the_perfect_film_in_r²SCAN": {"C_Q_MHz": -21.8, "η": 0.33}, "C_Q_MHz": {"r²SCAN": 21.9, "LAK": 21.8, "HSE06": 22.7}, "η": {"r²SCAN": 0.7, "LAK": 0.71, "HSE06": 0.7}}, {"nucleus": "⁶⁷Zn of atom 35", "is": "a metal with a share of the trapped electrons", "neighbours": "O at 1.95, 1.96 and 2.07 Å; nearest metal Zn at 2.45 Å", "from_the_defect_Å": 1.98, "in_the_perfect_film": "O at 1.94, 1.96, 2.08, 2.13 and 2.31 Å; nearest metal Ga at 2.77 Å", "moved_from_there_Å": 0.27, "s_electrons_gained_in_r²SCAN": 0.08, "in_the_perfect_film_in_r²SCAN": {"C_Q_MHz": -20.8, "η": 0.94}, "C_Q_MHz": {"r²SCAN": 17.9, "LAK": 18.4, "HSE06": 18.6}, "η": {"r²SCAN": 0.41, "LAK": 0.42, "HSE06": 0.43}}, {"nucleus": "⁶⁷Zn of atom 37", "is": "a metal with a share of the trapped electrons", "neighbours": "O at 1.93, 2.03 and 2.35 Å; nearest metal Zn at 2.45 Å", "from_the_defect_Å": 1.66, "in_the_perfect_film": "O at 1.87, 1.92, 1.95 and 2.09 Å; nearest metal Zn at 2.95 Å", "moved_from_there_Å": 0.53, "s_electrons_gained_in_r²SCAN": 0.07, "in_the_perfect_film_in_r²SCAN": {"C_Q_MHz": 23.7, "η": 0.74}, "C_Q_MHz": {"r²SCAN": 30.9, "LAK": 31.7, "HSE06": 32.3}, "η": {"r²SCAN": 0.4, "LAK": 0.43, "HSE06": 0.45}}], "other_atoms_within_4_Å": {"columns": "the atom (and its neighbours), its distance from the defect in Å, C_Q in MHz in the perfect film in r²SCAN, the same here in r²SCAN, LAK and HSE06, and η here in r²SCAN", "rows": ["Zn 56 (3 O, was 4 O) 1.93 -19.6 -15.5 -16.1 -16.3 0.93", "Zn 27 (5 O) 2.42 19.6 15.3 15.5 15.4 0.47", "O 78 (GaZn2) 2.47 4.41 4.56 4.20 4.73 0.73", "O 89 (GaZn3) 2.62 3.33 2.43 2.26 2.56 0.93", "Zn 33 (4 O) 2.77 20.1 13.5 13.9 14.0 0.23", "O 126 (Zn4) 2.80 -1.30 -1.96 -1.92 -1.98 0.57", "O 120 (Zn4) 2.92 -1.60 -1.85 -1.64 -1.97 0.48", "O 132 (GaZn3) 2.98 -2.64 -3.15 -3.06 -3.23 0.62", "O 122 (Zn4) 2.99 2.48 -2.45 -2.21 -2.44 0.76", "Zn 46 (4 O) 3.01 12.9 14.2 14.5 14.7 0.17", "O 81 (GaZn3) 3.13 -2.66 -2.61 -2.52 -2.72 0.54", "O 115 (Zn3) 3.20 4.87 4.39 4.04 4.50 0.13", "O 97 (GaZn3) 3.36 -3.62 -2.32 -2.16 -2.46 0.88", "O 151 (GaZn2) 3.50 4.54 4.56 4.08 4.78 0.63", "Zn 64 (5 O) 3.64 14.7 16.5 16.7 16.6 0.61", "Zn 42 (4 O) 3.71 18.2 19.0 19.5 19.7 0.60", "O 105 (GaZn3) 3.72 -2.52 -2.86 -2.70 -3.01 0.76", "Zn 55 (5 O) 3.74 28.0 32.4 33.3 32.7 0.40", "Zn 60 (4 O) 3.85 37.8 39.3 39.8 -40.7 0.98", "O 140 (GaZn3) 3.90 2.43 2.80 2.48 2.97 0.59"]}, "run_times": ["r²SCAN ground state, with core levels and field gradients, in VASP, 2 runs (156 atoms): 485 to 521 s each on 16 vCPUs (AMD EPYC).", "LAK ground state, with core levels and field gradients, in VASP (156 atoms): 533 s on 16 vCPUs (Intel Xeon).", "HSE06 ground state, with core levels and field gradients, in VASP (156 atoms): 1,735 s on 16 vCPUs (Intel Xeon)."]}